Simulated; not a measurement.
{"formula": "RbK(O2)3", "space_group": "C2/m", "property": "magnetic ground state among collinear orders", "method": {"name": "r²SCAN", "program": "dft", "known_error": "On insulators without a U in our tests, it told rightly whether a magnet has a net moment or is an antiferromagnet in 124 of 135, missed measured ordered moments by 0.4 μB on average, and gave an order to 9 of 22 that really have none. Its competing phases and elements may have used any of our builds. Put on one zero, their energies agreed within 0.13 meV per atom in nine of ten, but about one magnetic run in fifty ended in another state."}, "notes": ["The moments are spins alone, and a site's is that within a sphere whose radius is about 0.4 of its atom's shortest bond.", "A label such as O1 counts that element's sites, in the structure's order.", "Where the moments lie on non-metals, the gap in r²SCAN can be far narrower than a hybrid functional's."], "caution": "Some of these results are doubtful; see the notes after them.", "values": {"magnetic_order": "antiferromagnetic", "kind_of_order_is_decided_in_this_method": true, "net_moment_μB_per_formula_unit": 0.0, "site_moments_μB": {"O1": [0.43, -0.43], "O2": [0.45, -0.45], "O3": [0.35, -0.35]}, "list_of_orders": [{"order": "the ground state's order (spins opposed in none of the O1–O2 pairs at 2.59 Å, all at 3.06 Å and all of the O1–O3 pairs at 3.37 Å)", "energy_meV_per_magnetic_atom": -4.3}, {"order": "parallel spins", "energy_meV_per_magnetic_atom": 0}, {"order": "spins opposed in none of the O1–O2 pairs at 2.59 Å, all at 3.06 Å and none of the O1–O3 pairs at 3.37 Å", "energy_meV_per_magnetic_atom": 2.0}]}, "structure": {"cell": {"a": 7.988, "b": 5.49, "c": 6.55, "beta": 94.47}, "sites": [["Rb", "2a", 0, 0, 0], ["K", "2d", 0, 0.5, 0.5], ["O", "4i", 0.1571, 0, 0.4127], ["O", "4i", 0.1649, 0, 0.6071], ["O", "4i", 0.4565, 0, 0.0814]], "relaxed_in": "r²SCAN", "starting_structure": "a calculated one from the Alexandria database"}, "ground_state": {"method": "r²SCAN", "program": "dft", "energy_above_hull_meV_per_atom": 0}, "notes_on_the_results": {"notes": ["By their coarse meshes of k-points, the list's energies can be several meV off.", "Spins are parallel out to 2.89 Å, and opposed in all of the O1–O2 pairs at 3.10 Å and in all of the O1–O1 pairs at 3.28 Å.", "This is the lowest state found from 16 collinear starts. The list's distances and energies, per O, are from rougher runs with fewer k-points, on one structure close to the final one. With the two compared states relaxed and with the full k-points, this state lies 3.5 meV per O below parallel spins. The list leaves out further states, from +9.1 up."]}}